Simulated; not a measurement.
{"formula": "CuC4N2H4Cl2", "space_group": "C2/m", "property": "magnetic ordering temperature, exchange couplings and magnons", "method": {"name": "r²SCAN+rVV10 fit to collinear orders' energies, with a classical Monte Carlo", "program": "The DFT code and UppASD 6.0.2", "known_error": "Our tests had too few crystals with such spins to give its error."}, "notes": ["The couplings are from the energies of collinear orders, with the relaxed crystal held. 10 runs were made, in cells of up to 26 atoms. The k-meshes have 32 to 36 points.", "This fit gave KCuF₃ five times its measured temperature, so with spins on Cu its temperatures may be far too high.", "The Curie–Weiss temperature is much rougher than an ordering temperature, and can have the wrong sign where couplings compete.", "A coupling's neighbours are the number of such pairs that an atom of its first site has, on average.", "With the same couplings, quantum spins S would have mean-field and Curie–Weiss temperatures (S + 1)/S times as large as these classical ones.", "The remaining notes are on the crystal's structure and ground state.", "r²SCAN binds monovalent Cu in halides too weakly against divalent Cu and the metal, by 0.3 to 0.5 eV for each Cu atom in our tests against measurement. So it makes the real CuCl, CuBr and CuI unstable, and halides with less Cu too stable.", "Without a U, the gap in r²SCAN+rVV10 of a compound with moments on an open d shell can be several times too narrow.", "r²SCAN+rVV10 can choose the wrong magnetic order, or give one to a crystal that really has none."], "caution": "Some of these results are doubtful; see the notes after them.", "values": {"neel_temperature_K": 9.2, "mean_field_temperature_K": 23, "curie_weiss_temperature_K": -23, "model_keeps_the_order": true, "magnon_bandwidth_meV": 12, "fastest_magnon_speed_km_per_s": 7.3, "mean_spins_with_what_they_induce_μB": {"Cu": 1.0}, "chief_couplings": [{"pair": "Cu–Cu", "distance_Å": 3.65, "neighbours": 2, "spins": "opposed", "J_meV": -1.89}, {"pair": "Cu–Cu", "distance_Å": 6.78, "neighbours": 2, "spins": "opposed", "J_meV": -1.07}]}, "structure": {"cell": {"a": 11.844, "b": 6.785, "c": 3.653, "beta": 96.85}, "sites": [["Cu", "2a", 0, 0, 0], ["C", "8j", 0.0922, 0.3979, 0.9353], ["N", "4g", 0, 0.2964, 0], ["H", "8j", 0.1664, 0.316, 0.8782], ["Cl", "4i", 0.1523, 0, 0.4487]], "relaxed_in": "r²SCAN+rVV10", "starting_structure": "a measured one from the Crystallography Open Database"}, "ground_state": {"method": "r²SCAN+rVV10", "program": "dft", "energy_above_hull_meV_per_atom": 218, "magnetic_order": "antiferromagnetic"}, "notes_on_the_results": {"notes": ["They are fitted to E = −Σ J e·e over pairs of unit vectors, so a positive J favours parallel spins. There are 4 couplings, out to 7.4 Å, which take in those of longer bonds. Of the couplings, 2 are too small to tell from none, and taken as none. The fit has no separate term for one bond within that reach. The fit misses the energies by 0.26 meV per spin, where those energies span 6.1 meV per spin. So large a misfit could hide weak couplings that matter, so the results are rough.", "All of one atom's couplings add up to: Cu +5.92 meV. In such a sum each counts as positive where it favours this order. In the model, parallel spins lie 5.9 meV per spin above this order, with the structure held.", "In the model this order is stable against every small turn, so no spiral, canting or other order lies lower.", "In one direction its order has next to no stiffness, since its layers or chains are hardly coupled or since couplings cancel, and a lone layer or chain of such spins never quite orders. So the Monte Carlo's figure is only an estimate: the temperature at which the order spreads across the finite sample that was simulated, or across one of its layers. Whether and where the real crystal orders would depend on its anisotropy and on quantum fluctuations, which are left out.", "The magnons are from linear spin-wave theory without anisotropy. The long waves' speed in the slowest direction couldn't be settled."]}, "run_times": {"this_property": ["r²SCAN+rVV10 single point, 10 runs (26 atoms, spin-polarised): from 7 s to 12 s (both of those: 36 k-points) on 16 vCPUs (AMD EPYC), summing to 94 s.", "UppASD, classical Heisenberg Monte Carlo temperature scan with the model's ground state and spin waves (2 spins and 4 couplings per cell, supercells of some thousands of spins): 49 s on 16 vCPUs (AMD EPYC).", "Together these used 38 vCPU-minutes."]}}